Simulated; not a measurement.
{"title": "First ligand exchange, on amorphous SiO₂ with 4.1 OH per nm²: SiMe₃(NHSiMe₃) binds at O–H and loses Me as CH₄", "sort": "first ligand exchange", "process": "Steps of this sort occur in a precursor's half-cycle of atomic layer deposition. These molecules and this surface are one of many combinations that were calculated for comparison, and need not be a working process.", "equation": "O–H* + SiMe₃(NHSiMe₃) → O–SiMe₂(NHSiMe₃)* + CH₄", "notation": "A star marks what is bound to the surface. Me is methyl and NHSiMe₃ is trimethylsilylamido.", "surface": "amorphous SiO₂ with 4.1 OH per nm²", "molecules": ["SiMe₃(NHSiMe₃), hexamethyldisilazane (HMDS)", "CH₄, methane"], "series": [{"series": "on several surfaces: SiMe₃(NHSiMe₃) binds at X–H and loses Me as CH₄", "what_changes": "the surface", "here": "amorphous SiO₂ with 4.1 OH per nm²"}, {"series": "on amorphous SiO₂ with 4.1 OH per nm²: a precursor of Si binds at O–H and loses Me as CH₄", "what_changes": "the rest of the precursor", "here": "SiMe₃(NHSiMe₃)"}, {"series": "on amorphous SiO₂ with 4.1 OH per nm²: SiMe₃(NHSiMe₃) binds at O–H and loses L as HL", "what_changes": "which ligand L reacts", "here": "Me"}], "method": {"slab": "The slab was cut from a glass that the learned potential PET-MAD-S 1.6 quenched from the melt, and that r²SCAN+rVV10 relaxed to zero stress. Its lower part is held, and the cut bonds there are capped with H or OH. That potential chose which silanols to condense, and annealed the top, and r²SCAN+rVV10 then chose among several forms. This is one patch of 1.5 nm² of one glass, whose sites differ from each other and from other patches'. It has strained small rings, and hollows about 5 Å deep. For this record DFT relaxed all but the 34 held atoms of the slab's 101 (Si₂₉H₁₂O₆₀), in a periodic cell of 12.05 by 12.04 Å at 91° (1.45 nm²) that is 27.5 Å high. Any DFT that went into making the slab beforehand, as for its lattice constants, was done in our DFT code, another plane-wave PAW code.", "dft": "Plane-wave PAW DFT in VASP 6.6.1, with a cutoff of 500 eV, the Γ point alone, Gaussian smearing of 0.01 eV and a dipole correction. Each gas is one molecule in a box, at the same cutoff. The PAW datasets are VASP's C_GW_new, H_GW, N_GW_new, O_GW_new and Si, whose projectors are applied in real space on slabs. Structures were converged on r²SCAN+rVV10's own forces, to 0.03 eV/Å unless a doubt says otherwise, by our optimiser, in which a learned potential only chooses the next point. Each energy is then a single point from a fresh start, with its total moment held at a whole number. Where a closed shell on a slab had orbitals that polarise easily, or a narrow gap, a start with opposed moments was tried too, and a triplet if that won, if the gap was narrow or, in r²SCAN+rVV10, if one atom had filled and empty levels close together. A molecule with a small gap was tried at other total moments. Other methods began from r²SCAN+rVV10's moments, and on a slab kept an open shell's total. The lowest state is given, and that search can miss a lower one. The values in HSE06-D3(BJ), rev-vdW-DF2 and RPBE are such single points on r²SCAN+rVV10's structures, and not those methods' own minima or saddles. RPBE has no dispersion term, so can put a state that dispersion binds, as it does a large adsorbed molecule, far too high. Short launches in RPBE start each run, seed its spins, and print the charges of r²SCAN+rVV10's orbitals, which they then hold still. Their energies and forces, of which VASP can warn, aren't used.", "search": "Paths were searched with the potential PET-MAD (PET-MAD-S 1.6, learned from r²SCAN without spin), with D3(BJ) added. From 14 choices of reacting atoms it relaxed 223 poses with the bonds half made, tried to climb from 32 of them to saddles, and drove the bonds from 20 other starts, and found 52 paths, repeats included. The choices were of these sorts: at an OH bonded to one Si, with that group's own hydrogen; at an OH bonded to one Si, whose proton is passed on by an OH bonded to one Si. A second learned potential made 191 further searches for saddles and relaxed 200 poses of the adsorbed gas. The path that is given began as the second potential's proposal. 5 of the lowest paths were then tried in DFT. The record gives one that runs downhill from the gas if there is one, and otherwise the lowest, preferring those without side reactions. Each saddle has a negative curvature in DFT, and was followed down on both sides. A lower path, or another reaction altogether, may exist. Any barrier between the gas and the path's start wasn't searched for in DFT.", "clusters": "A value “on a cluster” is the slab's in HSE06-D3(BJ), plus the named method's less HSE06-D3(BJ)'s on C6H23NOSi3, which is cut from each structure around the reacting atoms, with H on its 3 cut bonds. A gas is its own cluster. Those runs are PySCF's, all-electron and scalar-relativistic (X2C), with density fitting and no counterpoise correction. The functionals are in x2c-TZVPPall with added diffuse functions, and the VV10 and rVV10 terms are evaluated on densities that were converged without them. CCSD(T) is on restricted Hartree–Fock orbitals in x2c-TZVPPall, with a frozen core, and without the empty natural orbitals that MP2 and HSE06 hardly fill. MP2 adds those orbitals and the step to x2c-QZVPPall with diffuse functions, without extrapolating. Whatever the cluster leaves out, such as most of a molecule's binding by dispersion, stays the hybrid's. As a test of the cut, the change from r²SCAN+rVV10 to HSE06-D3(BJ) in the barrier differs by 0.04 eV between cluster and slab, or 3% of that value. In six other cases, ωB97M-V's values on a cluster lay a mean 0.07 eV (6%) from its values on the whole slab in our DFT code, mostly binding more, and 0.19 eV (25%) for one adsorption.", "zero_point_terms": "They are harmonic, from the vibrations of 18 atoms at and around the reacting bonds, with all the others held. Each is for r²SCAN+rVV10's own states, and needn't suit a method whose value is between others. None is given for a value whose free molecule isn't wholly among those atoms. DFT's are from central differences of 0.03 Å, which soften the turning of an X–H, so that a free H₂'s or HF's reads up to about 200i cm⁻¹. "}, "known_errors": ["This sort of step missed our check against measurements. Against 4 measured apparent activation energies, of silanes with silica's OH and of water with Al–CH₃, with zero-point terms added, r²SCAN+rVV10 was off by 0.27 eV on average (31% of their mean size), and too low in 2. On the same structures the error was 0.26 eV (30%) in HSE06-D3(BJ), 0.28 eV (33%) in rev-vdW-DF2, 0.48 eV (56%) in RPBE. Of 5 differences over 0.3 eV between those cases, r²SCAN+rVV10 had the right sign in 3, and was off by 0.45 eV (55%) on average. One reference was measured in supercritical CO₂, and one is our slope through two measured rates. No barrier of a metal precursor, or on a nitride, was checked. As a rough test of energies, one molecule's ligand exchanges in r²SCAN+rVV10 released this share of a whole cycle's measured heat, which includes the film's condensation: 72% for Al₂O₃. These checks, and any counts of repeated searches, are from calculations in our DFT code, another code. On our DFT code's structures for 81 cases, VASP's barriers and energies differed from that code's by a mean 0.016 eV in r²SCAN+rVV10 (1.4% of their mean size), by 0.009 eV or less in HSE06-D3(BJ) and RPBE (under 1%), and by 0.031 eV in rev-vdW-DF2 (3%). In the 38 quickest of 64 cases that were repeated whole, r²SCAN+rVV10's values differed by a median 0.013 eV (1%). But three of those searches ended with another path or site, and had values up to fourfold, or 1.5 eV, apart.", "In 97 random steps of this kind, searched with one potential, a second search with twice the tries found a path more than 0.1 eV lower, or one with no barrier, in 16, where barriers averaged 0.9 eV. Three slower ones hadn't ended, and neither search can find a mechanism that wasn't among its routes.", "In our DFT code, a finer k-mesh moved barriers and reaction energies by under 0.01 eV on average (under 1%), and by 0.17 eV at most.", "Energies are electronic ones, extrapolated to no smearing, with no zero-point, thermal or entropy terms and no spin–orbit coupling. They hold for this slab and coverage, and the slab's size wasn't varied for this case."], "reacting_bonds": {"site_and_mechanism": "at an OH bonded to one Si, with that group's own hydrogen", "bonds_to_form": ["H99–C103", "Si102–O98"], "bonds_to_break": ["O98–H99", "Si102–C103"]}, "outcome": "Two saddles were found on the path.", "values": [{"quantity": "barrier", "definition": "The energy of saddle 1 less that of the path's start. It's the path's largest rise from a minimum to a later saddle.", "eV": {"r²SCAN+rVV10": 1.55, "CCSD(T) on a cluster": 1.76, "HSE06-D3(BJ)": 1.63, "rev-vdW-DF2": 1.46, "RPBE": 1.48, "ωB97M-V on a cluster": 1.67}, "agreement": "The slab's 3 methods with dispersion span 0.17 eV, or 11% of r²SCAN+rVV10's value.", "zero_point_term_to_add_eV": {"r²SCAN+rVV10": -0.12}}, {"quantity": "saddle's energy from the gas", "definition": "The energy of saddle 1 less that of the reactants apart. It's negative where the saddle lies below the gas's level.", "eV": {"r²SCAN+rVV10": 0.35, "CCSD(T) on a cluster": 0.53, "HSE06-D3(BJ)": 0.32, "rev-vdW-DF2": 0.27, "RPBE": 1.76, "ωB97M-V on a cluster": 0.42}, "agreement": "The slab's 3 methods with dispersion agree on the sign, and span 0.08 eV, or 23% of r²SCAN+rVV10's value. RPBE, without dispersion, has the same sign as r²SCAN+rVV10."}, {"quantity": "reverse barrier", "definition": "The energy of saddle 1 less that of the path's end. It's the largest such rise on the way back from the path's end.", "eV": {"r²SCAN+rVV10": 2.46, "CCSD(T) on a cluster": 2.78, "HSE06-D3(BJ)": 2.5, "rev-vdW-DF2": 2.29, "RPBE": 2.56, "ωB97M-V on a cluster": 2.65}, "agreement": "The slab's 3 methods with dispersion span 0.21 eV, or 9% of r²SCAN+rVV10's value.", "zero_point_term_to_add_eV": {"r²SCAN+rVV10": -0.08}}, {"quantity": "largest rise", "definition": "Each method's own largest rise from one state to a later one, between the reactants and the products, among the states that it calculated. In r²SCAN+rVV10 it's from the path's start to saddle 1.", "eV": {"r²SCAN+rVV10": 1.55, "CCSD(T) on a cluster": 1.76, "HSE06-D3(BJ)": 1.63, "rev-vdW-DF2": 1.46, "RPBE": 1.76, "ωB97M-V on a cluster": 1.67}, "agreement": "The slab's 3 methods with dispersion span 0.17 eV, or 11% of r²SCAN+rVV10's value.", "zero_point_term_to_add_eV": {"r²SCAN+rVV10": -0.12}}, {"quantity": "adsorption energy", "definition": "The energy of the path's start less that of the reactants apart. It's negative where the gas binds, before it reacts. Only places near the reacting sites were searched.", "eV": {"r²SCAN+rVV10": -1.2, "CCSD(T) on a cluster": -1.22, "HSE06-D3(BJ)": -1.31, "rev-vdW-DF2": -1.19, "RPBE": 0.28, "ωB97M-V on a cluster": -1.24}, "agreement": "The slab's 3 methods with dispersion agree on the sign, and span 0.12 eV, or 10% of r²SCAN+rVV10's value. RPBE, without dispersion, has the opposite sign to r²SCAN+rVV10."}, {"quantity": "reaction energy", "definition": "The energy of the products apart less that of the reactants apart. It's negative where the step releases energy. The surface after was relaxed from this path's end, and may not be in its lowest form.", "eV": {"r²SCAN+rVV10": -1.85, "CCSD(T) on a cluster": -1.99, "HSE06-D3(BJ)": -1.91, "rev-vdW-DF2": -1.78, "RPBE": -1.13, "ωB97M-V on a cluster": -1.97}, "agreement": "The slab's 3 methods with dispersion agree on the sign, and span 0.13 eV, or 7% of r²SCAN+rVV10's value. RPBE, without dispersion, has the same sign as r²SCAN+rVV10."}, {"quantity": "reaction energy to the lowest product found", "definition": "The same equation's energy, to the lowest product of a separate search over sites and conformers, which a learned potential proposed and DFT relaxed. No path to that product was calculated. This case's series take this value. Its route or site, before it relaxed: at an OH bonded to one Si, with that group's own hydrogen. In it O92 is bonded to Si71 and Si102; Si102 is bonded to O92, N119, C103 and C111.", "eV": {"r²SCAN+rVV10": -2.23, "HSE06-D3(BJ)": -2.29, "rev-vdW-DF2": -2.14, "RPBE": -1.18}, "agreement": "The slab's 3 methods with dispersion agree on the sign, and span 0.15 eV, or 7% of r²SCAN+rVV10's value. RPBE, without dispersion, has the same sign as r²SCAN+rVV10."}, {"quantity": "reaction energy before anything leaves", "definition": "The energy of the path's end less that of the reactants apart.", "eV": {"r²SCAN+rVV10": -2.11, "CCSD(T) on a cluster": -2.25, "HSE06-D3(BJ)": -2.18, "rev-vdW-DF2": -2.02, "RPBE": -0.8, "ωB97M-V on a cluster": -2.22}, "agreement": "The slab's 3 methods with dispersion agree on the sign, and span 0.16 eV, or 8% of r²SCAN+rVV10's value. RPBE, without dispersion, has the same sign as r²SCAN+rVV10."}, {"quantity": "desorption energy of what leaves", "definition": "The energy of the products apart less that of the path's end. It includes the surface's relaxation afterwards, and no barrier to it was searched for.", "eV": {"r²SCAN+rVV10": 0.26, "CCSD(T) on a cluster": 0.26, "HSE06-D3(BJ)": 0.27, "rev-vdW-DF2": 0.24, "RPBE": -0.33, "ωB97M-V on a cluster": 0.26}, "agreement": "The slab's 3 methods with dispersion agree on the sign, and span 0.03 eV, or 12% of r²SCAN+rVV10's value. RPBE, without dispersion, has the opposite sign to r²SCAN+rVV10.", "zero_point_term_to_add_eV": {"r²SCAN+rVV10": -0.04}}], "rate_constants": {"about": "log₁₀ of rates in s⁻¹ over one saddle at one site, by harmonic transition-state theory. Each takes its method's energies, and r²SCAN+rVV10's quantum vibrations of the atoms that the zero-point terms cover, with those under 50 cm⁻¹ raised to that. The spread is that of the methods with dispersion. It isn't the whole error, since tunnelling, other paths, anharmonic motion and the other atoms' entropy are left out. None is given where a barrier is too low for the theory, or from a molecule that the method binds by under 3kT. They haven't been checked against measurements, and aren't rates of growth or etching.", "tables": [{"of": "From the path's start over saddle 1. The molecule can desorb instead, so this doesn't rank gases by how readily they react.", "rates": [{"celsius": 100, "log10_per_second": {"r²SCAN+rVV10": -6.1, "CCSD(T) on a cluster": -8.9, "HSE06-D3(BJ)": -7.1, "rev-vdW-DF2": -4.9, "RPBE": null, "ωB97M-V on a cluster": -7.7}, "spread_in_decades": 4.0}, {"celsius": 200, "log10_per_second": {"r²SCAN+rVV10": -1.9, "CCSD(T) on a cluster": -4.1, "HSE06-D3(BJ)": -2.7, "rev-vdW-DF2": -0.9, "RPBE": null, "ωB97M-V on a cluster": -3.2}, "spread_in_decades": 3.2}, {"celsius": 300, "log10_per_second": {"r²SCAN+rVV10": 0.8, "CCSD(T) on a cluster": -1.0, "HSE06-D3(BJ)": 0.1, "rev-vdW-DF2": 1.6, "RPBE": null, "ωB97M-V on a cluster": -0.2}, "spread_in_decades": 2.6}, {"celsius": 400, "log10_per_second": {"r²SCAN+rVV10": 2.8, "CCSD(T) on a cluster": 1.2, "HSE06-D3(BJ)": 2.2, "rev-vdW-DF2": 3.4, "RPBE": null, "ωB97M-V on a cluster": 1.9}, "spread_in_decades": 2.2}]}, {"of": "Backwards from the path's end over saddle 1. The molecule can desorb instead, so this doesn't rank gases by how readily they react.", "rates": [{"celsius": 100, "log10_per_second": {"r²SCAN+rVV10": -21.0, "CCSD(T) on a cluster": -25.3, "HSE06-D3(BJ)": -21.6, "rev-vdW-DF2": -18.8, "RPBE": null, "ωB97M-V on a cluster": -23.6}, "spread_in_decades": 6.5}, {"celsius": 200, "log10_per_second": {"r²SCAN+rVV10": -14.4, "CCSD(T) on a cluster": -17.7, "HSE06-D3(BJ)": -14.8, "rev-vdW-DF2": -12.6, "RPBE": null, "ωB97M-V on a cluster": -16.3}, "spread_in_decades": 5.1}, {"celsius": 300, "log10_per_second": {"r²SCAN+rVV10": -10.0, "CCSD(T) on a cluster": -12.8, "HSE06-D3(BJ)": -10.4, "rev-vdW-DF2": -8.6, "RPBE": null, "ωB97M-V on a cluster": -11.7}, "spread_in_decades": 4.2}, {"celsius": 400, "log10_per_second": {"r²SCAN+rVV10": -6.9, "CCSD(T) on a cluster": -9.3, "HSE06-D3(BJ)": -7.3, "rev-vdW-DF2": -5.7, "RPBE": null, "ωB97M-V on a cluster": -8.3}, "spread_in_decades": 3.6}]}]}, "notes": ["HSE06-D3(BJ)'s exact exchange is on VASP's coarser grid (PRECFOCK = Fast). "], "states": {"about": "All of these are r²SCAN+rVV10's, unless a key names another method. An atom's number is its place in the cell, and a bonded neighbour is any atom within about 1.3 times the sum of the covalent radii, which at a saddle can be a mere contact. Energies count from the surface before the step, with any arriving gas far away. An imaginary wavenumber is from DFT's curvature along a direction that the optimiser's model gave, so its size is roughly a lower limit. Stiff vibrations are the harmonic ones above 1300 cm⁻¹, of the atoms around the reacting bonds alone. A slab's gap and edges are those of the whole thin slab at its k-points, surface states and underside included, so they aren't the material's own. Where a molecule has no bound empty level, its LUMO is a state of its box. The dipole is the whole cell's, and is positive where its positive end is on top. Bader's charges are from VASP's smooth valence density, in basins that critic2 found, and in tests lay up to 0.23 e from those of our DFT code (about 6% of Si's, and 10% of H's). ", "in_order": [{"state": "the surface before the step", "is": "a minimum", "lengths_Å": {"O98–H99": 0.98}, "stiff_vibrations_per_cm": [3450], "bonded_neighbours_Å": {"O98": "H99 0.98, Si74 1.59", "H99": "O98 0.98"}, "bader_charges_e": {"O98": -1.51, "H99": 0.71}, "gap_eV": {"r²SCAN+rVV10": 6.2, "HSE06-D3(BJ)": 7.32}, "band_edges_from_the_vacuum_eV": {"r²SCAN+rVV10": {"highest_filled": -8.14, "lowest_empty": -1.94}, "HSE06-D3(BJ)": {"highest_filled": -9.09, "lowest_empty": -1.78}}, "dipole_e_Å": -0.5}, {"state": "the arriving gas", "is": "a molecule of Si₂C₆H₁₉N", "lengths_Å": {"Si102–C103": 1.87}, "bonded_neighbours_Å": {"Si102": "N119 1.73, C107 1.87, C111 1.87, C103 1.87", "C103": "H106 1.09, H104 1.09, H105 1.09, Si102 1.87"}, "bader_charges_e": {"Si102": 2.87, "C103": -0.66}, "homo_lumo_gap_eV": {"r²SCAN+rVV10": 5.45, "HSE06-D3(BJ)": 5.77}}, {"state": "the path's start", "is": "a minimum", "energy_eV": -1.2, "lengths_Å": {"H99–C103": 3.06, "Si102–O98": 3.52, "O98–H99": 1.02, "Si102–C103": 1.86}, "bonded_neighbours_Å": {"O98": "H99 1.02, Si74 1.61", "H99": "O98 1.02", "Si102": "N119 1.78, C111 1.86, C103 1.86, C107 1.87", "C103": "H106 1.09, H105 1.09, H104 1.10, Si102 1.86"}, "bader_charges_e": {"O98": -1.5, "H99": 0.67, "Si102": 2.86, "C103": -0.72, "sum over the atoms from the gas": 0.1}, "gap_eV": {"r²SCAN+rVV10": 4.93, "HSE06-D3(BJ)": 5.77}, "dipole_e_Å": -0.26}, {"state": "saddle 1", "is": "a saddle", "energy_eV": 0.35, "lengths_Å": {"H99–C103": 1.27, "Si102–O98": 3.03, "O98–H99": 1.46, "Si102–C103": 2.08}, "angles_deg": {"O98–H99–C103": 166, "Si102–C103–H99": 70, "H99–O98–Si102": 36, "C103–Si102–O98": 61}, "imaginary_wavenumber_per_cm": 656, "bonded_neighbours_Å": {"O98": "Si74 1.59", "H99": "C103 1.27", "Si102": "N119 1.69, C111 1.84, C107 1.85, C103 2.08", "C103": "H104 1.09, H105 1.09, H106 1.10, H99 1.27, Si102 2.08"}, "bader_charges_e": {"O98": -1.48, "H99": 0.37, "Si102": 2.85, "C103": -0.77}, "gap_eV": {"r²SCAN+rVV10": 4.89, "HSE06-D3(BJ)": 5.77}, "dipole_e_Å": -0.22}, {"state": "intermediate 1", "is": "a minimum", "energy_eV": 0.11, "lengths_Å": {"H99–C103": 1.11, "Si102–O98": 3.45, "O98–H99": 2.6, "Si102–C103": 2.73}}, {"state": "saddle 2", "is": "a saddle", "energy_eV": 0.17, "lengths_Å": {"H99–C103": 1.1, "Si102–O98": 2.89, "O98–H99": 2.6, "Si102–C103": 3.1}, "angles_deg": {"O98–H99–C103": 153, "Si102–C103–H99": 43, "H99–O98–Si102": 52, "C103–Si102–O98": 74}, "bonded_neighbours_Å": {"O98": "Si74 1.57", "H99": "C103 1.10", "Si102": "N119 1.65, C111 1.82, C107 1.84", "C103": "H105 1.09, H106 1.09, H104 1.09, H99 1.10"}, "bader_charges_e": {"O98": -1.53, "H99": -0.06, "Si102": 2.75, "C103": 0.02}, "gap_eV": {"r²SCAN+rVV10": 4.36, "HSE06-D3(BJ)": 5.39}, "dipole_e_Å": 0.24}, {"state": "the path's end", "is": "a minimum", "energy_eV": -2.11, "lengths_Å": {"H99–C103": 1.09, "Si102–O98": 1.69, "O98–H99": 3.0, "Si102–C103": 4.42}, "bonded_neighbours_Å": {"O98": "Si74 1.61, Si102 1.69", "H99": "C103 1.09", "Si102": "O98 1.69, N119 1.70, C107 1.85, C111 1.85", "C103": "H99 1.09, H105 1.09, H106 1.09, H104 1.09"}, "bader_charges_e": {"O98": -1.63, "H99": -0.01, "Si102": 2.98, "C103": 0.0}, "gap_eV": {"r²SCAN+rVV10": 4.65, "HSE06-D3(BJ)": 5.51}, "dipole_e_Å": -0.27}, {"state": "the surface after the step", "is": "a minimum", "lengths_Å": {"Si102–O98": 1.69}, "bonded_neighbours_Å": {"O98": "Si74 1.61, Si102 1.69", "Si102": "O98 1.69, N119 1.70, C107 1.85, C111 1.85"}, "bader_charges_e": {"O98": -1.63, "Si102": 2.98}, "gap_eV": {"r²SCAN+rVV10": 4.65, "HSE06-D3(BJ)": 5.51}, "band_edges_from_the_vacuum_eV": {"r²SCAN+rVV10": {"highest_filled": -6.28, "lowest_empty": -1.64}, "HSE06-D3(BJ)": {"highest_filled": -6.94, "lowest_empty": -1.43}}, "dipole_e_Å": -0.26}, {"state": "the leaving gas", "is": "a molecule of CH₄", "lengths_Å": {"H99–C103": 1.09}, "bonded_neighbours_Å": {"H99": "C103 1.09", "C103": "H99 1.09, H106 1.09, H104 1.09, H105 1.09"}, "bader_charges_e": {"H99": 0.0, "C103": 0.06}, "homo_lumo_gap_eV": {"r²SCAN+rVV10": 9.67, "HSE06-D3(BJ)": 10.15}}]}, "structures": {"about": "Positions in Å of the reacting groups and the atoms that hold them, with the vacuum along +z. The slab is periodic in its plane, so two bonded atoms may be printed a cell apart. The minima and saddles are r²SCAN+rVV10's.", "the path's start": "Si74 7.35 1.91 14.86; O98 7.14 2.88 16.13; H99 6.20 3.00 16.50; Si102 4.45 5.09 16.70; C103 4.77 5.16 14.86; H104 4.02 4.57 14.32; H105 4.69 6.19 14.52; H106 5.75 4.78 14.57; C107 2.71 5.70 17.00; H108 1.95 5.17 16.41; H109 2.65 6.76 16.71; H110 2.42 5.64 18.05; C111 5.62 6.09 17.74; H112 6.66 5.78 17.62; H113 5.35 6.00 18.80; H114 5.58 7.15 17.47; C115 4.29 0.56 17.75; Si116 3.48 2.13 17.17; C117 2.01 2.48 18.28; C118 2.87 2.04 15.41; N119 4.70 3.41 17.25; H120 5.21 0.35 17.21; H121 3.62 -0.30 17.62; H122 4.53 0.63 18.82; H123 2.32 2.70 19.31; H124 1.41 3.32 17.93; H125 1.37 1.59 18.32; H126 2.14 1.23 15.32; H127 3.68 1.85 14.70; H128 2.36 2.97 15.11; H129 5.09 3.44 18.19", "saddle 1": "Si74 7.31 1.98 14.87; O98 7.06 3.06 16.00; H99 5.95 3.93 15.62; Si102 4.65 4.58 17.05; C103 5.14 4.71 15.04; H104 4.16 4.34 14.70; H105 5.17 5.80 15.11; H106 5.81 4.49 14.20; C107 3.14 5.65 17.00; H108 2.37 5.27 16.33; H109 3.40 6.66 16.68; H110 2.71 5.71 18.01; C111 6.05 5.31 18.00; H112 6.89 4.62 18.07; H113 5.71 5.55 19.01; H114 6.41 6.24 17.53; C115 3.18 0.31 17.69; Si116 2.81 2.06 17.18; C117 1.38 2.74 18.17; C118 2.37 2.12 15.37; N119 4.27 2.98 17.47; H120 4.03 -0.10 17.14; H121 2.32 -0.34 17.48; H122 3.40 0.24 18.76; H123 1.68 2.94 19.21; H124 0.97 3.66 17.75; H125 0.58 2.00 18.21; H126 1.56 1.42 15.14; H127 3.23 1.86 14.75; H128 2.01 3.12 15.06; H129 5.10 2.40 17.59", "saddle 2": "Si74 7.34 1.96 14.89; O98 7.23 3.00 16.07; H99 5.65 4.68 14.88; Si102 5.02 4.48 17.20; C103 4.88 4.95 14.14; H104 4.04 4.27 14.21; H105 4.56 5.98 14.28; H106 5.36 4.84 13.17; C107 3.66 5.70 16.98; H108 2.87 5.34 16.31; H109 4.06 6.64 16.59; H110 3.21 5.90 17.96; C111 6.53 5.14 17.99; H112 7.28 4.37 18.14; H113 6.21 5.57 18.95; H114 6.95 5.95 17.39; C115 3.31 0.33 17.73; Si116 3.01 2.06 17.15; C117 1.77 2.93 18.24; C118 2.45 2.12 15.38; N119 4.58 2.89 17.29; H120 4.08 -0.16 17.13; H121 2.40 -0.26 17.63; H122 3.62 0.30 18.78; H123 2.16 3.09 19.25; H124 1.44 3.89 17.84; H125 0.88 2.30 18.33; H126 1.58 1.47 15.24; H127 3.25 1.78 14.71; H128 2.15 3.12 15.07; H129 5.40 2.28 17.23", "the path's end": "Si74 7.37 1.85 14.86; O98 7.15 2.82 16.12; H99 5.63 4.84 14.49; Si102 6.34 2.93 17.60; C103 4.71 4.73 13.91; H104 4.28 3.74 14.10; H105 4.01 5.51 14.21; H106 4.94 4.83 12.85; C107 5.37 4.50 17.53; H108 4.53 4.44 16.84; H109 6.00 5.34 17.21; H110 4.97 4.75 18.52; C111 7.72 2.97 18.85; H112 8.28 2.03 18.84; H113 7.34 3.12 19.86; H114 8.43 3.78 18.62; C115 3.32 -0.49 18.01; Si116 3.60 1.33 17.67; C117 2.62 2.34 18.89; C118 3.01 1.78 15.95; N119 5.32 1.59 17.86; H120 3.88 -1.12 17.32; H121 2.26 -0.74 17.90; H122 3.61 -0.74 19.03; H123 2.92 2.13 19.92; H124 2.75 3.42 18.72; H125 1.55 2.13 18.80; H126 2.02 1.35 15.77; H127 3.68 1.40 15.18; H128 2.92 2.86 15.82; H129 5.80 0.75 18.14"}, "run_times": ["search for the step's paths with the learned potential PET-MAD and D3(BJ) (129 atoms): 4,651 s on 16 vCPUs (AMD EPYC).", "first guesses at the step's saddles with the learned potential PET-MAD and D3(BJ) (129 atoms): 499 s on 16 vCPUs (AMD EPYC).", "searches for saddles and their ends with a learned potential, and not DFT, 3 runs (129 atoms): 70 to 423 s each on one shared H100.", "relaxations with a learned potential, and not DFT, 2 runs (124 to 129 atoms): 44 to 49 s each on one shared H100.", "checks of the proposed structures with the learned potential PET-MAD and D3(BJ), 2 runs (129 atoms): 52 to 398 s each on 8 vCPUs (AMD EPYC).", "search for the lowest product with the learned potential PET-MAD and D3(BJ) (129 atoms): 843 s on 16 vCPUs (AMD EPYC).", "single points of a molecule or a capped cluster in HSE06-D3(BJ), ωB97M-V, r²SCAN+rVV10, in a triple-zeta basis, in PySCF, 4 runs (5 to 29 atoms): 16 to 295 s each on 8 vCPUs (AMD EPYC).", "CCSD(T) of a molecule or a capped cluster in a triple-zeta basis, with MP2 in a quadruple-zeta one, in PySCF, 2 runs (5 to 6 atoms): 12 to 17 s each on 8 vCPUs (AMD EPYC).", "CCSD(T) of a molecule or a capped cluster in a triple-zeta basis, with MP2 in a quadruple-zeta one, in PySCF, 2 runs (28 to 29 atoms): 941 to 2,322 s each on 16 vCPUs (AMD EPYC).", "single points of a molecule or a capped cluster in HSE06-D3(BJ), ωB97M-V, r²SCAN+rVV10, in a triple-zeta basis, in PySCF, 4 runs (34 atoms): 226 to 297 s each on 16 vCPUs (AMD EPYC, Intel Xeon).", "CCSD(T) of a molecule or a capped cluster in a triple-zeta basis, with MP2 in a quadruple-zeta one, in PySCF, in which at least one calculation stopped for want of memory, 4 runs (34 atoms): 99 to 122 s each on 16 vCPUs (AMD EPYC, Intel Xeon).", "CCSD(T) of a molecule or a capped cluster in a triple-zeta basis, with MP2 in a quadruple-zeta one, in PySCF, 4 runs (34 atoms): 2,359 to 3,326 s each on 32 vCPUs (AMD EPYC, Intel Xeon)."]}